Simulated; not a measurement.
{"formula": "Ti4CuGaN2", "space_group": "P-6m2", "property": "Bader charges", "method": {"name": "r²SCAN, with Bader's analysis of the density", "program": "our DFT code", "known_error": "In our tests on over 100 crystals, our DFT code's and VASP's mean charges of an element differed by 0.01 e in the median, and by about 0.3 e at most, in perchlorates, where our DFT code's match a calculation with all the electrons."}, "notes": ["A Bader charge is not an oxidation state: in a salt it's usually smaller, and in an alloy it also counts how the atoms share the space.", "Our own script averages the atoms' charges, and gives any maximum of the density on a bond between two like atoms of a non-metal or metalloid to those atoms.", "Electrons between the atoms, as in an electride, count as an atom's unless the density has a maximum there."], "structure": {"cell": {"a": 2.983, "c": 13.124}, "sites": [["Ti", "2g", 0, 0, 0.335], ["Ti", "2h", "1/3", "2/3", 0.1588], ["Cu", "1a", 0, 0, 0], ["Ga", "1d", "1/3", "2/3", 0.5], ["N", "2i", "2/3", "1/3", 0.2468]], "relaxed_in": "r²SCAN", "starting_structure": "a calculated one from the Open Quantum Materials Database"}, "values": {"mean_charges_e": {"Ti": 1.46, "Cu": -1.07, "Ga": -1.0, "N": -1.89}, "mean_basin_volumes_Å3": {"Ti": 9.7, "Cu": 19.2, "Ga": 20.6, "N": 11.2}}, "ground_state": {"method": "r²SCAN", "program": "our DFT code", "energy_above_hull_meV_per_atom": 73, "magnetic_order": "none"}, "run_times": {"this_property": ["Our DFT code, r²SCAN single point with Bader charges (8 atoms, 1,156 k-points): 20 s on 4 vCPUs (AMD EPYC)."]}}